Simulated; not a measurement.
{"material": "Hf0.5Zr0.5O2 with Ti on 3.12% of the cation sites, stress-free", "wanted": "its permittivity, stiffness and piezoelectric constants", "series": ["Hf0.5Zr0.5O2 with 1 X on cation sites, in a cell of 32 formula units, stress-free: the element X changes", "Fluorite oxides with 1 Ti on cation sites, in a cell of 32 formula units, stress-free: the host changes", "Hf0.5Zr0.5O2 with n Ti on cation sites, in a cell of 32 formula units, stress-free: the number n changes"], "method": "Plane-wave PAW DFT in our DFT code, at 0 K, in a neutral periodic cell of 32 formula units, Zr16Hf15TiO64, with a smooth cutoff centred at 570 eV (510 in HSE06). Structures were searched with the learned potential PET-MAD, and relaxed on the forces of r²SCAN+rVV10. The cations are in one fixed quasi-random arrangement. The search for the tetragonal phase leans against forms in which Hf and Zr lose their eighth bond, so such a form can lie lower. The cell's edges are relaxed and its angles held, but for the monoclinic one. Values in r²SCAN, PBEsol, LDA and HSE06 are each relaxed again in that functional, on its own lattice. Gaps are between the last filled and the first empty level on four k-points that include Γ, after a search for lower electronic states. Optical permittivities and Born charges are by perturbation theory, on k-points that our DFT code refines. The ions' harmonic response, the stiffness and the Berry phases are by finite differences on the k-point (¼, ¼, ¼), and in HSE06 on those four points.", "definitions": "Permittivities are relative and at fixed strain, stiffnesses are at fixed field, and piezoelectric constants are the proper ones. All are those of one domain, with no part from moving walls, hopping defects or a change of phase. Axes 1, 2 and 3 are x, y and z, which lie along or near each cell's a, b and c. In the polar phase a is the long axis, and c points along the polarisation as counted from the fluorite structure. The tetragonal phase has a cell like the fluorite's, and its fourfold axis is that of its largest shift, which is usually a. d33f is along c, with the plane across it clamped. A mean is a third of the trace. The effective polar frequency is that at which one vibration with all the Born charges' strength would give the ions' part of the permittivity. The shifts are means along axis 3, for a field or a strain along it, and linearity is tested only there. Coordinations are Hoppe's effective ones.", "known_errors": ["Mean errors of r²SCAN+rVV10 against measurements at room temperature, with marks that were set beforehand: monoclinic and polar fluorites' static permittivity, 17% on 4 values (mark 25%); bulk yttria-stabilised zirconia's static permittivity, 21% on 4 values (mark 20%) and 44% on 1 change with doping, which misses; doped tetragonal and cubic films' static permittivity, 41% on 6 values (mark 25%), which misses; yttria-stabilised zirconia's optical permittivity, 9% on 1 value (mark 10%).", "For HfO2 and its alloys alone, the sizes were off by these amounts: static permittivity −31 to +145% (8 values).", "For ZrO2 and its alloys alone, the sizes were off by these amounts: static permittivity −11 to +27% (6 values); optical permittivity +9% (1 value).", "Laboratories differ by up to about half on these permittivities. Stiffnesses, piezoelectric constants, strained films and uncompensated vacancies weren't checked against measurements.", "Against denser k-meshes, in one or two doped cells, the semilocal permittivities, stiffnesses and e33 moved by 0.2% at most, and the shears' e by under 2%, but the one k-point splits tetragonal HfO2's two equal principal values by up to 6%.", "In 16 polar cells VASP, along our DFT code's patterns of shifts, differed on average by 2.9% in the ions' part of ε33, 3.7% in e33 and 0.6% in C33.", "In 3 doped hafnias, the standard deviation between two or three quasi-random arrangements was 0 to 2% in the monoclinic phase's mean static permittivity, 1 to 5% in the polar one's, 18 to 39% in the tetragonal one's and 7 to 43% in e33.", "In 5 doped zirconias, the standard deviation between two or three quasi-random arrangements was 0 to 1% in the monoclinic phase's mean static permittivity, 1 to 10% in the polar one's, 2 to 7% in the tetragonal one's and 3 to 32% in e33."], "doubts": ["Some of these results are doubtful; see the notes after them."], "phases": {"polar orthorhombic (Pca2₁)": {"mean_static_permittivity": {"r²SCAN+rVV10": 24.1, "r²SCAN": 25.0, "PBEsol": 25.5, "LDA": 23.7, "HSE06": 23.9}, "static_permittivity_11_22_33": {"r²SCAN+rVV10": [21.0, 26.2, 25.2], "r²SCAN": [21.5, 27.3, 26.3], "PBEsol": [22.3, 28.2, 26.0], "LDA": [21.0, 26.2, 23.9], "HSE06": [20.6, 25.8, 25.3]}, "mean_optical_permittivity": {"r²SCAN+rVV10": 4.97, "r²SCAN": 4.94, "PBEsol": 5.41, "LDA": 5.41, "HSE06": 4.6}, "e33_C_per_m2": {"r²SCAN+rVV10": -1.66, "r²SCAN": -1.6, "PBEsol": -1.55, "LDA": -1.66, "HSE06": -1.55}, "e31_C_per_m2": {"r²SCAN+rVV10": -2.0, "r²SCAN": -2.44, "PBEsol": -1.89, "LDA": -1.42, "HSE06": -2.44}, "e32_C_per_m2": {"r²SCAN+rVV10": -1.87, "r²SCAN": -1.96, "PBEsol": -1.77, "LDA": -1.63, "HSE06": -1.85}, "e15_C_per_m2": {"r²SCAN+rVV10": -0.34, "r²SCAN": -0.43, "PBEsol": -0.34, "LDA": -0.23, "HSE06": -0.44}, "e24_C_per_m2": {"r²SCAN+rVV10": 0.68, "r²SCAN": 0.65, "PBEsol": 0.74, "LDA": 0.77, "HSE06": 0.55}, "d33_pm_per_V": {"r²SCAN+rVV10": -2.5, "r²SCAN": -2.0, "PBEsol": -2.3, "LDA": -2.9, "HSE06": -2.0}, "d31_pm_per_V": {"r²SCAN+rVV10": -3.7, "r²SCAN": -5.9, "PBEsol": -3.6, "LDA": -1.6, "HSE06": -6.3}, "d32_pm_per_V": {"r²SCAN+rVV10": -2.6, "r²SCAN": -2.6, "PBEsol": -2.6, "LDA": -2.4, "HSE06": -2.2}, "d15_pm_per_V": {"r²SCAN+rVV10": -3.8, "r²SCAN": -5.5, "PBEsol": -4.1, "LDA": -2.4, "HSE06": -5.6}, "d24_pm_per_V": {"r²SCAN+rVV10": 7.5, "r²SCAN": 7.2, "PBEsol": 8.7, "LDA": 8.6, "HSE06": 5.9}, "d33f_pm_per_V": {"r²SCAN+rVV10": -4.32, "r²SCAN": -4.2, "PBEsol": -4.2, "LDA": -4.31, "HSE06": -3.97}, "C11_C22_C33_GPa": {"r²SCAN+rVV10": [373, 397, 385], "r²SCAN": [337, 391, 386], "PBEsol": [361, 382, 371], "LDA": [408, 403, 385], "HSE06": [330, 402, 396]}, "C23_C13_C12_GPa": {"r²SCAN+rVV10": [125, 104, 141], "r²SCAN": [121, 90, 123], "PBEsol": [124, 106, 140], "LDA": [135, 127, 165], "HSE06": [123, 86, 120]}, "C44_C55_C66_GPa": {"r²SCAN+rVV10": [92, 90, 132], "r²SCAN": [89, 82, 125], "PBEsol": [85, 85, 125], "LDA": [90, 96, 136], "HSE06": [92, 80, 125]}, "Hill_bulk_and_shear_moduli_GPa": {"r²SCAN+rVV10": [210, 113], "r²SCAN": [197, 109], "PBEsol": [205, 106], "LDA": [227, 114], "HSE06": [196, 110]}, "gap_eV": {"r²SCAN+rVV10": 3.41, "r²SCAN": 3.41, "PBEsol": 3.03, "LDA": 3.05, "HSE06": 4.8}, "lattice_constants_A": {"r²SCAN+rVV10": [5.247, 5.029, 5.057], "r²SCAN": [5.266, 5.041, 5.072], "PBEsol": [5.238, 5.025, 5.049], "LDA": [5.192, 4.987, 5.007], "HSE06": [5.258, 5.036, 5.066]}, "what_explains_them_in_r²SCAN+rVV10": {"volume_per_cation_site_A3": 33.36, "density_g_per_cm3": 8.102, "by_element": {"Ti": {"coordination": 5.9, "bond_A": 2.019, "bader_charge_e": 2.36, "mean_born_charge_e": 5.21, "shift_against_O_pm_per_MV_per_cm": 1.22, "shift_against_O_pm_per_percent_of_strain": -1.91}, "Hf": {"coordination": 6.8, "bond_A": 2.132, "bader_charge_e": 2.73, "mean_born_charge_e": 5.27, "shift_against_O_pm_per_MV_per_cm": 0.76, "shift_against_O_pm_per_percent_of_strain": -1.1}, "Zr": {"coordination": 6.8, "bond_A": 2.144, "bader_charge_e": 2.69, "mean_born_charge_e": 5.34, "shift_against_O_pm_per_MV_per_cm": 0.83, "shift_against_O_pm_per_percent_of_strain": -1.19}, "O": {"coordination": 3.4, "bond_A": 2.132, "bader_charge_e": -1.35, "mean_born_charge_e": -2.65}}, "anions'_mean_polar_shift_A": 0.286, "effective_polar_frequency_per_cm": 304, "ions'_part_of_the_permittivity_33": {"linear": 20.3, "between fields of ±1 MV/cm": 20.3}, "with_the_ions_clamped": {"e33_C_per_m2": 0.65, "C33_GPa": 439}, "ions'_part_of_e33_C_per_m2": {"linear": -2.3, "between strains of ±0.5%": -2.31}}}, "tetragonal (P4₂/nmc)": {"mean_static_permittivity": {"r²SCAN+rVV10": 57.9, "r²SCAN": 73.5, "PBEsol": 61.1, "LDA": 45.3, "HSE06": 61.1}, "static_permittivity's_principal_values": {"r²SCAN+rVV10": [18.2, 76.5, 79.1], "r²SCAN": [18.0, 98.5, 103.9], "PBEsol": [19.5, 80.5, 83.3], "LDA": [20.2, 56.7, 59.0], "HSE06": [18.4, 79.3, 85.6]}, "mean_optical_permittivity": {"r²SCAN+rVV10": 4.98, "r²SCAN": 4.95, "PBEsol": 5.43, "LDA": 5.46, "HSE06": 4.63}, "Hill_bulk_and_shear_moduli_GPa": {"r²SCAN+rVV10": [196, 63]}, "gap_eV": {"r²SCAN+rVV10": 3.93, "r²SCAN": 3.94, "PBEsol": 3.51, "LDA": 3.52, "HSE06": 5.33}, "lattice_constants_A": {"r²SCAN+rVV10": [5.188, 5.061, 5.059], "r²SCAN": [5.215, 5.071, 5.071], "PBEsol": [5.172, 5.054, 5.052], "LDA": [5.101, 5.016, 5.013], "HSE06": [5.196, 5.062, 5.062]}, "share_of_Hf_and_Zr_with_eight_bonds_of_those_that_vacancies_allow": {"r²SCAN+rVV10": 1.0, "r²SCAN": 1.0, "PBEsol": 1.0, "LDA": 1.0, "HSE06": 1.0}, "what_explains_them_in_r²SCAN+rVV10": {"volume_per_cation_site_A3": 33.21, "density_g_per_cm3": 8.14, "by_element": {"Ti": {"coordination": 4.1, "bond_A": 1.88, "bader_charge_e": 2.32, "mean_born_charge_e": 4.98, "shift_against_O_pm_per_MV_per_cm": 3.17}, "Hf": {"coordination": 6.6, "bond_A": 2.137, "bader_charge_e": 2.74, "mean_born_charge_e": 5.33, "shift_against_O_pm_per_MV_per_cm": 3.05}, "Zr": {"coordination": 6.7, "bond_A": 2.152, "bader_charge_e": 2.7, "mean_born_charge_e": 5.41, "shift_against_O_pm_per_MV_per_cm": 2.77}, "O": {"coordination": 3.2, "bond_A": 2.134, "bader_charge_e": -1.35, "mean_born_charge_e": -2.68}}, "anions'_mean_tetragonal_shift_along_a_b_c_A": [0.27, 0.03, 0.03], "effective_polar_frequency_per_cm": 183, "ions'_part_of_the_permittivity_33": {"linear": 72.7, "between fields of ±1 MV/cm": 72.2}}}, "monoclinic (P2₁/c)": {"mean_static_permittivity": {"r²SCAN+rVV10": 19.2, "r²SCAN": 19.5, "PBEsol": 20.0, "LDA": 19.0, "HSE06": 18.8}, "static_permittivity's_principal_values": {"r²SCAN+rVV10": [15.5, 20.1, 21.9], "r²SCAN": [15.9, 20.3, 22.3], "PBEsol": [16.2, 20.8, 23.1], "LDA": [15.3, 19.8, 21.9], "HSE06": [15.6, 19.4, 21.5]}, "mean_optical_permittivity": {"r²SCAN+rVV10": 4.8, "r²SCAN": 4.77, "PBEsol": 5.2, "LDA": 5.22, "HSE06": 4.44}, "Hill_bulk_and_shear_moduli_GPa": {"r²SCAN+rVV10": [179, 97]}, "gap_eV": {"r²SCAN+rVV10": 3.41, "r²SCAN": 3.37, "PBEsol": 3.01, "LDA": 3.05, "HSE06": 4.72}, "lattice_constants_A": {"r²SCAN+rVV10": [5.27, 5.1, 5.199], "r²SCAN": [5.308, 5.124, 5.195], "PBEsol": [5.277, 5.103, 5.186], "LDA": [5.221, 5.057, 5.154], "HSE06": [5.308, 5.129, 5.176]}, "what_explains_them_in_r²SCAN+rVV10": {"angles_deg": [90.0, 90.0, 99.2], "volume_per_cation_site_A3": 34.49, "density_g_per_cm3": 7.838, "by_element": {"Ti": {"coordination": 5.8, "bond_A": 2.016, "bader_charge_e": 2.35, "mean_born_charge_e": 5.11, "shift_against_O_pm_per_MV_per_cm": 0.9}, "Hf": {"coordination": 6.8, "bond_A": 2.128, "bader_charge_e": 2.72, "mean_born_charge_e": 5.2, "shift_against_O_pm_per_MV_per_cm": 0.52}, "Zr": {"coordination": 6.7, "bond_A": 2.139, "bader_charge_e": 2.68, "mean_born_charge_e": 5.27, "shift_against_O_pm_per_MV_per_cm": 0.55}, "O": {"coordination": 3.4, "bond_A": 2.13, "bader_charge_e": -1.35, "mean_born_charge_e": -2.62}}, "largest_shear_stress_that_the_held_shape_leaves_GPa": 0.3, "effective_polar_frequency_per_cm": 345, "ions'_part_of_the_permittivity_33": {"linear": 15.2, "between fields of ±1 MV/cm": 15.2}}}}, "changes": {"from": "Hf0.5Zr0.5O2, stress-free", "the polar phase's mean static permittivity": {"r²SCAN+rVV10": 1.2, "r²SCAN": 1.4, "PBEsol": 1.3, "LDA": 1.0, "HSE06": 1.2, "methods_agree_on_the_sign": "yes"}, "the polar phase's e33, in C/m²": {"r²SCAN+rVV10": -0.14, "r²SCAN": -0.23, "PBEsol": -0.11, "LDA": -0.05, "HSE06": -0.2, "methods_agree_on_the_sign": "yes"}, "the polar phase's d33 with its plane clamped, in pm/V": {"r²SCAN+rVV10": -0.44, "r²SCAN": -0.72, "PBEsol": -0.38, "LDA": -0.15, "HSE06": -0.65, "methods_agree_on_the_sign": "yes"}, "the tetragonal phase's mean static permittivity": {"r²SCAN+rVV10": -2.3, "r²SCAN": -3.8, "PBEsol": -2.3, "LDA": -0.9, "HSE06": -1.8, "methods_agree_on_the_sign": "yes"}, "the monoclinic phase's mean static permittivity": {"r²SCAN+rVV10": 0.7, "r²SCAN": 0.7, "PBEsol": 0.6, "LDA": 0.5, "HSE06": 0.7, "methods_agree_on_the_sign": "yes"}}, "r²SCAN+rVV10_structure_of_the_polar_phase": {"cell_A": [[10.495, 0.0, 0.0], [0.0, 10.059, 0.0], [0.0, 0.0, 10.113]], "fractional_positions": {"Ti": "0.9806 0.9965 0.9973", "Hf": "0.9836 0.9899 0.5009; 0.0178 0.7610 0.2491; 0.9845 0.4923 0.4991; 0.0153 0.2581 0.7494; 0.7336 0.7585 0.4998; 0.7345 0.2585 0.5002; 0.5156 0.7582 0.7496; 0.5166 0.7576 0.2499; 0.4838 0.4913 0.0001; 0.4836 0.4912 0.4995; 0.5158 0.2595 0.7494; 0.2662 0.9890 0.2503; 0.2330 0.7609 0.0020; 0.2332 0.7586 0.5012; 0.2351 0.2557 0.9970", "Zr": "0.0148 0.7615 0.7537; 0.9855 0.4906 0.0003; 0.0153 0.2560 0.2507; 0.7660 0.9915 0.7514; 0.7683 0.9908 0.2482; 0.7363 0.7587 0.9995; 0.7655 0.4916 0.7490; 0.7664 0.4917 0.2511; 0.7351 0.2583 0.9995; 0.4847 0.9906 0.0004; 0.4846 0.9900 0.5005; 0.5157 0.2583 0.2503; 0.2646 0.9915 0.7518; 0.2651 0.4930 0.7501; 0.2651 0.4917 0.2487; 0.2340 0.2576 0.5002", "O": "0.8668 0.8576 0.8751; 0.8826 0.8545 0.6236; 0.8676 0.8529 0.3732; 0.8918 0.8612 0.1202; 0.9338 0.5902 0.8200; 0.8168 0.5891 0.5663; 0.9360 0.5894 0.3179; 0.8173 0.5898 0.0695; 0.8671 0.3546 0.8728; 0.8840 0.3547 0.6235; 0.8671 0.3542 0.3750; 0.8845 0.3530 0.1236; 0.9366 0.0885 0.8255; 0.8175 0.0901 0.5701; 0.9351 0.0880 0.3217; 0.8201 0.0861 0.0637; 0.6154 0.8938 0.8742; 0.6334 0.8930 0.6252; 0.6174 0.8931 0.3746; 0.6355 0.8922 0.1251; 0.6842 0.6615 0.8176; 0.5668 0.6594 0.5691; 0.6842 0.6605 0.3196; 0.5664 0.6592 0.0697; 0.6155 0.3946 0.8747; 0.6331 0.3938 0.6241; 0.6169 0.3939 0.3760; 0.6337 0.3949 0.1242; 0.6838 0.1616 0.8171; 0.5665 0.1606 0.5685; 0.6867 0.1604 0.3188; 0.5687 0.1584 0.0696; 0.3655 0.8542 0.8753; 0.3825 0.8531 0.6253; 0.3667 0.8530 0.3747; 0.3846 0.8542 0.1254; 0.4349 0.5890 0.8188; 0.3169 0.5892 0.5677; 0.4353 0.5883 0.3183; 0.3162 0.5894 0.0673; 0.3663 0.3545 0.8747; 0.3841 0.3552 0.6246; 0.3663 0.3557 0.3745; 0.3843 0.3542 0.1228; 0.4343 0.0901 0.8184; 0.3157 0.0877 0.5679; 0.4348 0.0876 0.3176; 0.3157 0.0889 0.0690; 0.1117 0.8996 0.8828; 0.1323 0.8944 0.6271; 0.1173 0.8950 0.3773; 0.1367 0.8916 0.1284; 0.1838 0.6634 0.8210; 0.0674 0.6596 0.5700; 0.1846 0.6610 0.3204; 0.0686 0.6573 0.0723; 0.1160 0.3933 0.8738; 0.1322 0.3942 0.6241; 0.1156 0.3939 0.3738; 0.1347 0.3855 0.1227; 0.1856 0.1637 0.8152; 0.0655 0.1584 0.5701; 0.1843 0.1591 0.3167; 0.0635 0.1460 0.0618"}}, "notes_on_the_results": {"doubts": ["The methods disagree widely on the tetragonal phase's mean static permittivity: from 45.3 to 73.5."]}, "run_times": ["one phase's search with PET-MAD, and its r²SCAN+rVV10 relaxations in our DFT code, 3 runs (96 atoms): 210 to 255 s each on 4 vCPUs (AMD EPYC).", "one phase's search with PET-MAD, and its r²SCAN+rVV10 relaxations in our DFT code, 3 runs (96 atoms): 159 to 234 s each on 8 vCPUs (AMD EPYC).", "r²SCAN+rVV10 relaxations and responses to fields and strains, for 3 phases, in our DFT code (96 atoms): 4,357 s on 8 vCPUs (AMD EPYC).", "the phases relaxed again in r²SCAN, in our DFT code, with steps from PET-MAD (96 atoms): 256 s on 4 vCPUs (AMD EPYC).", "r²SCAN relaxations and responses to fields and strains, for 3 phases, in our DFT code (96 atoms): 2,820 s on 8 vCPUs (AMD EPYC).", "the phases relaxed again in PBEsol, in our DFT code, with steps from PET-MAD (96 atoms): 134 s on 4 vCPUs (AMD EPYC).", "PBEsol relaxations and responses to fields and strains, for 3 phases, in our DFT code (96 atoms): 1,711 s on 8 vCPUs (AMD EPYC).", "the phases relaxed again in LDA, in our DFT code, with steps from PET-MAD (96 atoms): 204 s on 4 vCPUs (AMD EPYC).", "LDA relaxations and responses to fields and strains, for 3 phases, in our DFT code (96 atoms): 1,523 s on 8 vCPUs (AMD EPYC).", "HSE06 relaxations and responses to fields and strains, for 3 phases, in our DFT code (96 atoms): 413 s on one H200."]}